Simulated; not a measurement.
{"formula": "Mg2Pd4AuBi", "space_group": "R-3m", "property": "electric field gradients and quadrupole couplings", "method": {"name": "r²SCAN", "program": "dft", "known_error": "In our tests on 74 crystals, 83 quadrupole couplings of various elements lay typically 10% from the measured ones, and within 25% four times in five, though small ones can be far off."}, "notes": ["Spin–orbit coupling is left out, which can move the gradients at and beside Au and Bi. In our tests it moved some heavy elements' by next to nothing, and Bi's in Bi₂Se₃ by over half."], "caution": "Some of these results are doubtful; see the notes after them.", "structure": {"cell": {"a": 4.553, "c": 22.81}, "sites": [["Mg", "6c", 0, 0, 0.2584], ["Pd", "6c", 0, 0, 0.1217], ["Pd", "6c", 0, 0, 0.3761], ["Au", "3a", 0, 0, 0], ["Bi", "3b", 0, 0, 0.5]], "relaxed_in": "r²SCAN", "starting_structure": "a calculated one from the Alexandria database"}, "values": {"sites": null}, "ground_state": {"method": "r²SCAN", "program": "dft", "energy_above_hull_meV_per_atom": 62, "magnetic_order": "none"}, "notes_on_the_results": {"notes": ["The gradients are for atoms at rest. Vzz is the tensor's principal value of largest size, in 10²¹ V/m², and η its asymmetry. C_Q is the size of eQVzz/h, for ²⁰⁹Bi, which has spin 9/2 and Q = −422 mb (arXiv:2503.19488). A site's number counts its element's sites in the structure's order. None is given as a value, since a gradient at Bi didn't settle.", "The gradient at Bi didn't settle, since its Vzz of about −0.39 changes by 0.71 on a coarser mesh of k-points.", "Vzz at other sites: Mg +0.58, Pd1 −2.93, Pd2 +2.74, Au −2.60.", "At another element's site that isn't called unsure, a coarser mesh of k-points may change the gradient by up to a quarter, or by 0.04 × 10²¹ V/m² where it is small."]}, "run_times": {"this_property": ["r²SCAN single point with electric field gradients (8 atoms, 2,916 k-points, 800 eV cutoff): 32 s on 16 vCPUs (AMD EPYC).", "r²SCAN single point with electric field gradients (8 atoms, 1,372 k-points, 800 eV cutoff): 62 s on 4 vCPUs (AMD EPYC).", "Together these used 13 vCPU-minutes."]}}